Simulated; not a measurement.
{"formula": "Sr2Ti3O8", "space_group": "C2/m", "property": "point defect", "of": {"defect": "Yb on Sr's site"}, "method": {"name": "r²SCAN supercell at one k-point, searched from several starting structures in PBEsol, corrected for its size, and set against HSE06's band edges", "program": "VASP 6.6.1, with our DFT code for the band edges and the permittivity, and pydefect 0.10.1 for the correction", "known_error": "Levels of a 4f shell weren't checked against measurement, but in r²SCAN Eu's lay 1.1 and 2.9 eV nearer the valence band, in two crystals, than an empirical model of spectra puts them; formation energies were 0.5 eV off for Schottky and Frenkel pairs, nearly all in halides, and a like calculation of neutral oxygen vacancies was 0.8 eV off."}, "notes": ["Charges from +4 to −2 were calculated, in a supercell of 65 atoms whose images lie 9.5 Å apart. There, at one mean-value k-point, away from Γ, VASP relaxed 19 defect structures with PBEsol, and then, with r²SCAN, the best at each charge that the defect held. A relaxation stops, often at its first step in the second functional, once it is predicted to gain under 4 meV more in the first or 8 meV in the second, and that gain is counted. One that runs out of steps may have up to 50 meV left. The size correction (after Kumagai and Oba) uses a static permittivity of 11 to 181 by axis.", "Each charge's spin was chosen in PBEsol, at a k-point that splits degenerate levels, so a higher one may be the true one. An electron that might trap itself beside it wasn't sought. Only the nearest neighbours are listed, so longer bonds may be left out.", "The remaining notes are on the crystal's structure and ground state.", "In a wide-gap oxide of Ti, V, Nb, Ta, Mo or W, the gap in r²SCAN is typically 0 to 15% below the measured edge of absorption, by our tests."], "caution": "Some of these results are doubtful; see the notes after them.", "structure": {"cell": {"a": 11.724, "b": 6.137, "c": 5.12, "beta": 110.07}, "sites": [["Sr", "4i", 0.2758, 0, 0.832], ["Ti", "2a", 0, 0, 0], ["Ti", "4h", 0, 0.2652, 0.5], ["O", "4i", 0.0947, 0, 0.3994], ["O", "4i", 0.3988, 0, 0.5316], ["O", "8j", 0.0961, 0.2176, 0.8861]], "relaxed_in": "r²SCAN", "starting_structure": "a calculated one, made by putting other elements into a structure from the Materials Project or the Crystallography Open Database and relaxing it with the learned potential PET-OMat"}, "values": {"stable_charges": null, "transition_levels": null, "formation_energy_with_fermi_level_at_valence_band_top_eV": null, "formation_energy_with_fermi_level_in_mid_gap_eV": null}, "ground_state": {"method": "r²SCAN", "program": "our DFT code", "energy_above_hull_meV_per_atom": 46, "magnetic_order": "none"}, "notes_on_the_results": {"notes": ["The band edges are HSE06's, by our DFT code, 4.5 eV apart. Aligned by the mean electrostatic potential, HSE06's valence-band top lies 0.70 eV below r²SCAN's, and its conduction-band bottom 0.58 eV above r²SCAN's, whose gap is 3.22 eV with the supercell's settings. Unless it is said below, a deep level stays put while those edges move, so its depth changes by that edge's shift.", "The defect's levels aren't settled, since at a charge of +4, +3, +2, +1, 0 and −2 a run didn't finish or didn't settle.", "The study goes on without counting those runs of the defect, so none of the numbers below is settled. That leaves no calculated state at a charge of +3, 0 and −2, though one there may be stable. It may lie far lower, so any formation energy below may be far too high, and any charge beyond those that were calculated is a guess. As the Fermi level rises through the gap, the defect's charge goes from +2 to +1, then 0. (+2/+1) lies 0.96 eV above the valence-band top and 3.54 eV below the conduction-band bottom. (+1/0) isn't settled: at a charge of 0, a state that holds its electron may be missing. It isn't known whether the defect can turn negative.", "At a charge of +1, with one unpaired electron and 91% of the atoms' spin on one Yb, it has 6 O at 2.26 to 2.36 Å, where Sr had 6 O at 2.42 to 2.59 Å. At a charge of +2, with two unpaired electrons and 89% of the atoms' spin on one Yb and two O, it has 6 O at 2.22 to 2.43 Å, where Sr had 6 O at 2.42 to 2.59 Å.", "Formation energy, not settled: −1.01 eV with the Fermi level in mid-gap (−4.21 eV at the valence-band top and 1.22 eV or less at the conduction-band bottom), under the conditions of growth that favour the defect most, with chemical potentials, counted from the elements at 0 K, of −4.58 eV for Yb and −4.37 eV for Sr, in equilibrium with solid Yb₂Ti₃O₈ (structure by analogy). Where the energy is below zero, the defect would form until it had moved the Fermi level. These energies put the crystal 46 meV per atom above its competing phases of other formulas, so it is taken as level with them, which narrows the chemical potentials' range or fixes them.", "At a charge of +2 the defect can capture an electron from the conduction-band bottom, which frees 3.54 eV. Its luminescence isn't settled, since its levels aren't, so these numbers are only for information. The atoms then move, by 2.7 amu^½ Å in mass-weighted distance, and give 1.20 eV to phonons, so the emission peaks at 2.33 eV. Of that relaxation, 0.34 eV is the correction for the cell's size, mostly for the ions' polarisation beyond it. The motion and its forces are only those within the cell. By the forces that set off that motion, the phonons' mean energy is 59 meV, and so the Huang–Rhys factor is 20. That makes the band 0.63 eV wide at half its height in the cold, and 0.70 eV at 300 K. The two states' parabolas cross 1.1 eV up, which is the classical barrier to capture without light. Any error in HSE06's gap passes into these energies.", "At a charge of +4, +2, +1, 0 and −2 at least one starting structure didn't settle, or rearranged the whole cell, and is left out. Where Yb has a partly filled d or f shell, its levels are less sure, since r²SCAN misplaces such a shell. Spin–orbit coupling is left out, though it is strong in the f shell of Yb."]}, "run_times": {"this_property": ["Our DFT code, r²SCAN single point (13 atoms, 60 k-points): 4 s on 4 vCPUs (AMD EPYC).", "Our DFT code, HSE06 single point with band energies (13 atoms, 30 k-points, bands at 10 k-points): 75 s on 16 vCPUs (AMD EPYC).", "Our DFT code, r²SCAN single point with band energies (13 atoms, 135 k-points, bands at 4 k-points): 9 s on 4 vCPUs (AMD EPYC).", "Our DFT code, r²SCAN DFPT Γ-point phonons, permittivity and Born charges with their ground state (13 atoms, 60 k-points, further k-points of its own for the field's response): 26 s on 16 vCPUs (AMD EPYC).", "Our DFT code, r²SCAN DFPT Γ-point phonons with their ground state (13 atoms, 216 k-points): 36 s on 16 vCPUs (AMD EPYC).", "pydefect, finite-size charge corrections, 15 runs: 2 to 4 s each on 4 vCPUs, summing to 41 s.", "Its runs, timed or not, include those on the perfect crystal, and any on an element, but not those behind its hull of competing phases."]}}